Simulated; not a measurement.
{"formula": "Bi3FeO6", "space_group": "Cmc2_1", "property": "shifts of the vibrations at Γ with pressure", "method": {"name": "harmonic modes at Γ, from force constants by displacements in r²SCAN+U, in cells with 2% less and more volume, with the shape and atoms relaxed, in the same magnetic order", "program": "The DFT code, with our own scripts for the modes and their slopes", "known_error": "We haven't tested a magnet's slopes against measurement, but in 14 insulators without moments, half of 62 measured slopes, all under 10 cm⁻¹ per GPa, were met within 0.4."}, "notes": ["A Grüneisen parameter is −d ln ν/d ln V, and a slope is that times the frequency over the bulk modulus, both at zero pressure and 0 K.", "A line whose frequency is imaginary or zero is given no shift.", "In our tests, two codes' Grüneisen parameters differed by up to 0.15 for lines above 170 cm⁻¹, and mostly by up to 0.4 for those from 90 to 150, and none under 90 was compared. For a line near 90 cm⁻¹ that pressure softens fast, they were −5.9 and −4.4.", "Polar modes are taken at their transverse frequencies.", "A negative frequency is an imaginary one.", "The vibrations are calculated without spin–orbit coupling, which can shift them with such heavy atoms.", "The remaining notes are on the crystal's structure and ground state.", "In our tests on oxides, the gap in r²SCAN with a U missed measured ones by 0.5 eV on average, and was about as often too wide as too narrow.", "With spin–orbit coupling a gap in r²SCAN+U is usually too narrow, so it needn't be nearer the real one than the gap without.", "r²SCAN+U can choose the wrong magnetic order, or give one to a crystal that really has none."], "caution": "Some of these results are doubtful; see the notes after them.", "structure": {"cell": {"a": 9.514, "b": 11.79, "c": 5.501}, "sites": [["Bi", "4a", 0, 0.1028, 0], ["Bi", "8b", 0.193, 0.3836, -0.0131], ["Fe", "4a", 0, 0.3062, 0.5401], ["O", "4a", 0, 0.2743, 0.2079], ["O", "4a", 0, 0.442, 0.72], ["O", "8b", 0.1526, 0.0342, 0.2521], ["O", "8b", 0.163, 0.2468, 0.701]], "relaxed_in": "r²SCAN+U (U = 2.5 eV on Fe)", "starting_structure": "a calculated one from the Alexandria database"}, "values": {"highest_mode_slope_cm-1_per_GPa": null, "highest_mode_gruneisen_parameter": null, "least_gruneisen_parameter_of_modes_from_50_cm-1": null, "modes": [{"frequency_cm-1": -91, "symmetry": "B1", "allowed_in": "Raman and infrared", "gruneisen_parameter": null, "slope_cm-1_per_GPa": null, "kinetic_energy_and_motion": "O 73%, Bi 22%; stretches Bi–O"}, {"frequency_cm-1": -6, "symmetry": "A2", "allowed_in": "Raman", "gruneisen_parameter": null, "slope_cm-1_per_GPa": null, "kinetic_energy_and_motion": "Bi 87%"}, {"frequency_cm-1": 58, "symmetry": "A1", "allowed_in": "Raman and infrared", "gruneisen_parameter": null, "slope_cm-1_per_GPa": null, "kinetic_energy_and_motion": "Bi 84%"}, {"frequency_cm-1": 66, "symmetry": "A2", "allowed_in": "Raman", "gruneisen_parameter": null, "slope_cm-1_per_GPa": null, "kinetic_energy_and_motion": "Bi 93%"}, {"frequency_cm-1": 68, "symmetry": "B2", "allowed_in": "Raman and infrared", "gruneisen_parameter": null, "slope_cm-1_per_GPa": null, "kinetic_energy_and_motion": "Bi 98%"}, {"frequency_cm-1": 70, "symmetry": "B1", "allowed_in": "Raman and infrared", "gruneisen_parameter": null, "slope_cm-1_per_GPa": null, "kinetic_energy_and_motion": "Bi 83%"}, {"frequency_cm-1": 80, "symmetry": "A1", "allowed_in": "Raman and infrared", "gruneisen_parameter": null, "slope_cm-1_per_GPa": null, "kinetic_energy_and_motion": "Bi 63%, Fe 25%"}, {"frequency_cm-1": 82, "symmetry": "B1", "allowed_in": "Raman and infrared", "gruneisen_parameter": null, "slope_cm-1_per_GPa": null, "kinetic_energy_and_motion": "Bi 81%"}, {"frequency_cm-1": 84, "symmetry": "A2", "allowed_in": "Raman", "gruneisen_parameter": null, "slope_cm-1_per_GPa": null, "kinetic_energy_and_motion": "Bi 87%"}, {"frequency_cm-1": 85, "symmetry": "A1", "allowed_in": "Raman and infrared", "gruneisen_parameter": null, "slope_cm-1_per_GPa": null, "kinetic_energy_and_motion": "Bi 70%, Fe 16%"}, {"frequency_cm-1": 89, "symmetry": "B2", "allowed_in": "Raman and infrared", "gruneisen_parameter": null, "slope_cm-1_per_GPa": null, "kinetic_energy_and_motion": "Bi 90%"}, {"frequency_cm-1": 97, "symmetry": "B1", "allowed_in": "Raman and infrared", "gruneisen_parameter": null, "slope_cm-1_per_GPa": null, "kinetic_energy_and_motion": "O 66%, Bi 34%"}, {"frequency_cm-1": 101, "symmetry": "B2", "allowed_in": "Raman and infrared", "gruneisen_parameter": null, "slope_cm-1_per_GPa": null, "kinetic_energy_and_motion": "Bi 60%, O 20%, Fe 19%"}, {"frequency_cm-1": 104, "symmetry": "A2", "allowed_in": "Raman", "gruneisen_parameter": null, "slope_cm-1_per_GPa": null, "kinetic_energy_and_motion": "Bi 87%"}, {"frequency_cm-1": 117, "symmetry": "B2", "allowed_in": "Raman and infrared", "gruneisen_parameter": null, "slope_cm-1_per_GPa": null, "kinetic_energy_and_motion": "O 37%, Fe 33%, Bi 30%"}, {"frequency_cm-1": 120, "symmetry": "A1", "allowed_in": "Raman and infrared", "gruneisen_parameter": null, "slope_cm-1_per_GPa": null, "kinetic_energy_and_motion": "Bi 67%, O 26%"}, {"frequency_cm-1": 136, "symmetry": "B2", "allowed_in": "Raman and infrared", "gruneisen_parameter": null, "slope_cm-1_per_GPa": null, "kinetic_energy_and_motion": "Bi 78%, O 16%"}, {"frequency_cm-1": 139, "symmetry": "A2", "allowed_in": "Raman", "gruneisen_parameter": null, "slope_cm-1_per_GPa": null, "kinetic_energy_and_motion": "O 75%; turns FeO₄ groups"}, {"frequency_cm-1": 145, "symmetry": "A1", "allowed_in": "Raman and infrared", "gruneisen_parameter": null, "slope_cm-1_per_GPa": null, "kinetic_energy_and_motion": "Bi 71%, O 20%"}, {"frequency_cm-1": 149, "symmetry": "B1", "allowed_in": "Raman and infrared", "gruneisen_parameter": null, "slope_cm-1_per_GPa": null, "kinetic_energy_and_motion": "Bi 59%, O 40%"}, {"frequency_cm-1": 169, "symmetry": "A2", "allowed_in": "Raman", "gruneisen_parameter": null, "slope_cm-1_per_GPa": null, "kinetic_energy_and_motion": "O 66%, Fe 22%"}, {"frequency_cm-1": 170, "symmetry": "A1", "allowed_in": "Raman and infrared", "gruneisen_parameter": null, "slope_cm-1_per_GPa": null, "kinetic_energy_and_motion": "O 69%, Fe 16%, Bi 16%"}, {"frequency_cm-1": 176, "symmetry": "A1", "allowed_in": "Raman and infrared", "gruneisen_parameter": null, "slope_cm-1_per_GPa": null, "kinetic_energy_and_motion": "O 60%, Fe 22%, Bi 18%"}, {"frequency_cm-1": 185, "symmetry": "B1", "allowed_in": "Raman and infrared", "gruneisen_parameter": null, "slope_cm-1_per_GPa": null, "kinetic_energy_and_motion": "O 67%, Bi 21%"}, {"frequency_cm-1": 191, "symmetry": "B2", "allowed_in": "Raman and infrared", "gruneisen_parameter": null, "slope_cm-1_per_GPa": null, "kinetic_energy_and_motion": "O 66%, Bi 30%"}, {"frequency_cm-1": 199, "symmetry": "A2", "allowed_in": "Raman", "gruneisen_parameter": null, "slope_cm-1_per_GPa": null, "kinetic_energy_and_motion": "O 76%"}, {"frequency_cm-1": 218, "symmetry": "A2", "allowed_in": "Raman", "gruneisen_parameter": null, "slope_cm-1_per_GPa": null, "kinetic_energy_and_motion": "O 96%"}, {"frequency_cm-1": 222, "symmetry": "B2", "allowed_in": "Raman and infrared", "gruneisen_parameter": null, "slope_cm-1_per_GPa": null, "kinetic_energy_and_motion": "O 57%, Fe 34%"}, {"frequency_cm-1": 229, "symmetry": "A1", "allowed_in": "Raman and infrared", "gruneisen_parameter": null, "slope_cm-1_per_GPa": null, "kinetic_energy_and_motion": "O 89%"}, {"frequency_cm-1": 235, "symmetry": "B2", "allowed_in": "Raman and infrared", "gruneisen_parameter": null, "slope_cm-1_per_GPa": null, "kinetic_energy_and_motion": "O 90%; bends FeO₄ groups"}, {"frequency_cm-1": 241, "symmetry": "B1", "allowed_in": "Raman and infrared", "gruneisen_parameter": null, "slope_cm-1_per_GPa": null, "kinetic_energy_and_motion": "O 89%; turns FeO₄ groups"}, {"frequency_cm-1": 242, "symmetry": "A1", "allowed_in": "Raman and infrared", "gruneisen_parameter": null, "slope_cm-1_per_GPa": null, "kinetic_energy_and_motion": "O 76%"}, {"frequency_cm-1": 246, "symmetry": "A2", "allowed_in": "Raman", "gruneisen_parameter": null, "slope_cm-1_per_GPa": null, "kinetic_energy_and_motion": "O 82%, Fe 15%; stretches Bi–O"}, {"frequency_cm-1": 249, "symmetry": "B2", "allowed_in": "Raman and infrared", "gruneisen_parameter": null, "slope_cm-1_per_GPa": null, "kinetic_energy_and_motion": "O 79%"}, {"frequency_cm-1": 257, "symmetry": "B1", "allowed_in": "Raman and infrared", "gruneisen_parameter": null, "slope_cm-1_per_GPa": null, "kinetic_energy_and_motion": "O 60%, Fe 36%; bends FeO₄ groups"}, {"frequency_cm-1": 262, "symmetry": "B2", "allowed_in": "Raman and infrared", "gruneisen_parameter": null, "slope_cm-1_per_GPa": null, "kinetic_energy_and_motion": "O 75%, Fe 18%"}, {"frequency_cm-1": 270, "symmetry": "A1", "allowed_in": "Raman and infrared", "gruneisen_parameter": null, "slope_cm-1_per_GPa": null, "kinetic_energy_and_motion": "O 91%; stretches Bi–O"}, {"frequency_cm-1": 299, "symmetry": "A1", "allowed_in": "Raman and infrared", "gruneisen_parameter": null, "slope_cm-1_per_GPa": null, "kinetic_energy_and_motion": "O 82%; stretches Bi–O"}, {"frequency_cm-1": 313, "symmetry": "A2", "allowed_in": "Raman", "gruneisen_parameter": null, "slope_cm-1_per_GPa": null, "kinetic_energy_and_motion": "O 98%; stretches Bi–O"}, {"frequency_cm-1": 320, "symmetry": "B1", "allowed_in": "Raman and infrared", "gruneisen_parameter": null, "slope_cm-1_per_GPa": null, "kinetic_energy_and_motion": "O 97%; stretches Bi–O"}, {"frequency_cm-1": 354, "symmetry": "A2", "allowed_in": "Raman", "gruneisen_parameter": null, "slope_cm-1_per_GPa": null, "kinetic_energy_and_motion": "O 97%; stretches Bi–O"}, {"frequency_cm-1": 370, "symmetry": "A1", "allowed_in": "Raman and infrared", "gruneisen_parameter": null, "slope_cm-1_per_GPa": null, "kinetic_energy_and_motion": "O 86%; bends FeO₄ groups"}, {"frequency_cm-1": 376, "symmetry": "B2", "allowed_in": "Raman and infrared", "gruneisen_parameter": null, "slope_cm-1_per_GPa": null, "kinetic_energy_and_motion": "O 90%; stretches Bi–O"}, {"frequency_cm-1": 404, "symmetry": "B1", "allowed_in": "Raman and infrared", "gruneisen_parameter": null, "slope_cm-1_per_GPa": null, "kinetic_energy_and_motion": "O 97%; bends FeO₄ groups"}, {"frequency_cm-1": 449, "symmetry": "B2", "allowed_in": "Raman and infrared", "gruneisen_parameter": null, "slope_cm-1_per_GPa": null, "kinetic_energy_and_motion": "O 97%; stretches Bi–O"}, {"frequency_cm-1": 478, "symmetry": "B1", "allowed_in": "Raman and infrared", "gruneisen_parameter": null, "slope_cm-1_per_GPa": null, "kinetic_energy_and_motion": "O 84%; stretches Fe–O antisymmetrically"}, {"frequency_cm-1": 487, "symmetry": "A1", "allowed_in": "Raman and infrared", "gruneisen_parameter": null, "slope_cm-1_per_GPa": null, "kinetic_energy_and_motion": "O 79%, Fe 20%; stretches Fe–O antisymmetrically"}, {"frequency_cm-1": 495, "symmetry": "A2", "allowed_in": "Raman", "gruneisen_parameter": null, "slope_cm-1_per_GPa": null, "kinetic_energy_and_motion": "O 89%; stretches Bi–O"}, {"frequency_cm-1": 506, "symmetry": "B2", "allowed_in": "Raman and infrared", "gruneisen_parameter": null, "slope_cm-1_per_GPa": null, "kinetic_energy_and_motion": "O 86%; stretches Fe–O antisymmetrically"}, {"frequency_cm-1": 536, "symmetry": "B1", "allowed_in": "Raman and infrared", "gruneisen_parameter": null, "slope_cm-1_per_GPa": null, "kinetic_energy_and_motion": "O 93%; stretches Bi–O"}, {"frequency_cm-1": 538, "symmetry": "B2", "allowed_in": "Raman and infrared", "gruneisen_parameter": null, "slope_cm-1_per_GPa": null, "kinetic_energy_and_motion": "O 80%, Fe 19%; stretches Fe–O antisymmetrically"}, {"frequency_cm-1": 539, "symmetry": "A1", "allowed_in": "Raman and infrared", "gruneisen_parameter": null, "slope_cm-1_per_GPa": null, "kinetic_energy_and_motion": "O 90%; stretches Bi–O"}, {"frequency_cm-1": 552, "symmetry": "A2", "allowed_in": "Raman", "gruneisen_parameter": null, "slope_cm-1_per_GPa": null, "kinetic_energy_and_motion": "O 88%; stretches Bi–O"}, {"frequency_cm-1": 591, "symmetry": "A1", "allowed_in": "Raman and infrared", "gruneisen_parameter": null, "slope_cm-1_per_GPa": null, "kinetic_energy_and_motion": "O 82%, Fe 17%; stretches Fe–O antisymmetrically"}, {"frequency_cm-1": 595, "symmetry": "B2", "allowed_in": "Raman and infrared", "gruneisen_parameter": null, "slope_cm-1_per_GPa": null, "kinetic_energy_and_motion": "O 90%; stretches Bi–O"}, {"frequency_cm-1": 606, "symmetry": "A1", "allowed_in": "Raman and infrared", "gruneisen_parameter": null, "slope_cm-1_per_GPa": null, "kinetic_energy_and_motion": "O 98%; stretches Fe–O symmetrically"}, {"frequency_cm-1": 619, "symmetry": "B2", "allowed_in": "Raman and infrared", "gruneisen_parameter": null, "slope_cm-1_per_GPa": null, "kinetic_energy_and_motion": "O 96%; stretches Fe–O symmetrically"}], "bulk_modulus_GPa": 50, "percent_change_of_axes_for_1_percent_of_volume": {"a": 0.39, "b": 0.65, "c": -0.04}}, "ground_state": {"method": "r²SCAN+U", "program": "dft", "energy_above_hull_meV_per_atom": 70, "magnetic_order": "antiferromagnetic"}, "notes_on_the_results": {"notes": ["The lines at 58, 97 and 218 cm⁻¹ move too unevenly on the two sides to have a single slope. Squeezing and stretching give Grüneisen parameters of 2.95 and −1.32 at 58 cm⁻¹; 6.63 and 2.89 at 97 cm⁻¹; 1.91 and 0.95 at 218 cm⁻¹. Any other figure for such a line is the mean of the two sides', and counts as no value.", "An imaginary frequency means that in r²SCAN+U the crystal would distort along that vibration. Moving the atoms along the vibration at 91i cm⁻¹ would lower the space group to Cc.", "No shift counts as a value, since the structure is unstable as calculated.", "Its harmonic spectrum, by frozen waves, has a mode of 91i cm⁻¹ at Γ, so the crystal may distort at 0 K, and all of this is for the undistorted structure."]}, "run_times": {"this_property": ["r²SCAN+U relaxation in a fixed cell, 6 runs (20 atoms, 120 k-points, spin-polarised): from 78 s (5 steps) to 2.2 min (7 steps) on 16 vCPUs (AMD EPYC), summing to 9.9 min.", "r²SCAN+U finite-difference Γ-point phonons with their ground state, 3 runs (20 atoms, 54 k-points, spin-polarised): 11 to 14 min each on 16 vCPUs (AMD EPYC), summing to 37 min.", "Together these used 13 vCPU-hours."]}}